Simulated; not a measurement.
{"formula": "Ni0.667Mn2.333V2O8", "space_group": "Cmce", "property": "random alloy", "of": {"alloy": "(Ni1-xMnx)3V2O8", "x": 0.778}, "method": {"name": "r²SCAN+U (U = 1.7 eV on Mn, 2.4 eV on Ni and 1 eV on V) on a special quasirandom cell of 78 atoms, at 0 K and without the entropy of mixing; the gap is HSE06's without spin–orbit coupling, from that cell's highest filled level to its lowest empty one", "program": "The DFT code, and icet 4.0 for the arrangement", "known_error": "In our tests on 44 magnetic insulators of 3d metals, HSE06 missed the measured gap, mostly an edge of absorption, by 0.7 eV on average, and was usually too wide."}, "notes": ["The gap is that of one small arrangement, whose outermost levels may lie on a few atoms, so it can differ in a larger cell.", "In our tests two codes' mixing energies differed by up to 1.3 meV per atom, which here would be 0.03 eV in the interaction parameter.", "r²SCAN+U can choose the wrong magnetic order for an end member, or give one to a crystal that really has none.", "The cell holds only 4 Ni atoms, so it is a rough stand-in for a random alloy.", "The distances are means over each shared site's 6 nearest atoms.", "Ni is spread evenly over 2 kinds of site, though real atoms may prefer one.", "The formation energy is relative to Mn's fitted energy, Ni's fitted energy, V's fitted energy and O₂'s fitted energy."], "structure": {"cell": {"a": 6.151, "b": 11.651, "c": 8.424}, "sites": [[{"Ni": 0.222, "Mn": 0.778}, "4a", 0, 0, 0], [{"Ni": 0.222, "Mn": 0.778}, "8e", 0.25, 0.1349, 0.25], ["V", "8f", 0, 0.122, 0.6186], ["O", "8f", 0, -0.0015, 0.2495], ["O", "8f", 0, 0.2521, 0.225], ["O", "16g", 0.2259, 0.118, 0.5017]], "relaxed_in": "r²SCAN+U", "starting_structure": "one between the relaxed Ni3V2O8 and Mn3V2O8, both begun in the structure of Ni3V2O8, which is a measured one from the Crystallography Open Database"}, "values": {"band_gap_eV": 2.9, "mixing_energy_meV_per_atom": 3.2, "interaction_parameter_eV_per_shared_site": 0.079, "formation_energy_eV_per_atom": -2.208, "net_spin_moment_μB_per_atom": null, "mean_sizes_of_spin_moments_in_atomic_spheres_μB": {"Mn": 4.12, "Ni": 1.69}, "density_g_per_cm3": 4.37, "volume_Å3_per_atom": 11.61, "volume_above_vegards_law_percent": -0.1, "mean_nearest_neighbour_distances_Å": {"Ni–O": 2.09, "Mn–O": 2.16}}, "ground_state": {"method": "r²SCAN+U", "program": "dft", "energy_above_hull_meV_per_atom": 3}, "notes_on_the_results": {"notes": ["The cell's spins were started in the ferrimagnetic order that was found for Mn3V2O8, but any on Ni as they lie in Ni3V2O8. No other start was tried, so a lower state may exist, and a real alloy's spins may be disordered. The mixing energy is taken from each end member's own lowest state, which for Ni3V2O8 is ferrimagnetic.", "The cell's net moment of 0.21 μB per atom doesn't count as a value, since it depends on how this one arrangement shares the atoms between the two directions of spin.", "The structure is the supercell's average, in Ni3V2O8's symmetry, and the atoms lie up to 0.10 Å from its sites. A learned potential took the relaxation's first steps, and DFT finished it."]}, "run_times": {"this_property": ["The learned potential PET-OMat, first guess at the structure, which DFT may not use, 2 runs (26 atoms): 10 to 11 s each on 4 vCPUs.", "r²SCAN+U single point, 11 runs (26 atoms): from 9 s (45 k-points, light settings) to 3.4 min (160 k-points, spin-polarised) on 4 vCPUs, summing to 8.0 min.", "r²SCAN+U single point, 15 runs (spin-polarised, light settings): from 10 s (26 atoms, 45 k-points) to 37 s (52 atoms, 24 k-points) on 16 vCPUs, summing to 5.0 min.", "r²SCAN+U relaxation (26 atoms, 45 k-points, spin-polarised, 6 steps): 1.9 min on 4 vCPUs (AMD EPYC 7R43).", "r²SCAN+U single point with band energies (26 atoms, 160 k-points, bands at 64 k-points, spin-polarised): 2.6 min on 4 vCPUs (Intel Xeon Platinum 8259CL).", "r²SCAN+U single point with band energies, 2 runs (26 atoms, 160 k-points, spin-polarised): 17 s (bands at 27 k-points) and 31 s (bands at 17 k-points) on 16 vCPUs.", "r²SCAN+U single point, 6 runs (26 atoms, 36 k-points, spin-polarised): from 20 s to 34 s (light settings) on 4 vCPUs, summing to 2.8 min.", "r²SCAN+U single point, 19 runs (spin-polarised): from 6 s (26 atoms, 36 k-points, light settings) to 5.9 min (78 atoms, 48 k-points) on 16 vCPUs (Intel Xeon), summing to 11 min.", "r²SCAN+U relaxation, 4 runs (spin-polarised): from 13 s (26 atoms, 36 k-points, 5 steps) to 4.1 min (78 atoms, 3×3×3 k-mesh, 5 steps) on 16 vCPUs (Intel Xeon), summing to 5.0 min.", "r²SCAN+U single point with band energies, 5 runs (spin-polarised): from 20 s (26 atoms, 144 k-points, bands at 18 k-points) to 6.3 min (78 atoms, 48 k-points, bands at 29 k-points) on 16 vCPUs (Intel Xeon), summing to 14 min.", "The learned potential PET-OMat, relaxations of the shaken end members, with the choice of their supercell (78 atoms): 32 s on 4 vCPUs (Intel Xeon).", "icet and the learned potential PET-OMat, search for a special quasirandom structure, and its relaxation to start DFT from (78 atoms): 31 s on 4 vCPUs (Intel Xeon).", "HSE06 single point with band energies (78 atoms, 8 k-points, bands at 3 k-points, spin-polarised): 7.8 min on 32 vCPUs (Intel Xeon).", "Together these used 15 vCPU-hours.", "Its runs, timed or not, include those on its pure end members."]}}